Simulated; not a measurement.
{"formula": "ZnAl2O4", "space_group": "Fd-3m", "property": "the optical frequencies, with the atoms that move in each", "method": {"name": "lattice dynamics at Γ, starting from the crystal as relaxed in revPBE", "program": "our DFT code", "run_in": "revPBE", "as_run": ["Our DFT code calculated the vibrations at Γ by perturbation theory in revPBE, for the relaxed crystal."], "in_general": "The harmonic frequencies at the zone centre of the primitive cell are calculated in the ground state's own method and magnetic order, for a metal or an insulator. They leave out the longitudinal shift, anharmonicity and the rest of the zone, so they can't show that a crystal is stable. Against 15 or more crystals' measurements, r²SCAN's and HSE06's highest frequency was typically 2 or 3% off, more if soft. Our DFT code gives the force constants, or VASP the forces on displaced atoms, from which our own scripts take them. The scripts impose the crystal's symmetry and the acoustic sum rule, and find the modes."}, "notes": ["Our DFT code calculated the vibrations at Γ by perturbation theory in revPBE, for the relaxed crystal."], "values": {"lowest_optical_vibration_at_Γ_in_cm⁻¹": 181, "highest_vibration_at_Γ_without_the_longitudinal_shift_in_cm⁻¹": 725}, "structure": {"origin_choice": 2, "cell": {"a": 8.224}, "sites": [["Zn", "8a", 0.125, 0.125, 0.125], ["Al", "16d", 0.5, 0.5, 0.5], ["O", "32e", 0.2644, 0.2644, 0.2644]], "relaxed_in": "revPBE", "starting_structure": "a measured one from the Crystallography Open Database"}, "notes_on_the_results": {"notes": ["Optical vibrations at Γ in cm⁻¹, each with the element that has the largest share of its kinetic energy: 181 (×3, 95% Zn), 204 (×3, 56% Zn), 243 (×3, 83% Al), 331 (×3, 100% O), 363 (×2, 100% Al), 390 (×2, 100% O), 430 (×3, 83% O), 440 (×3, 61% Al), 465 (×3, 96% O), 513 (×3, 56% O), 564 (×2, 100% O), 610 (×3, 50% O), 614 (×3, 99% O), 629 (100% Al), 715 (100% O), 725 (100% O). In a polar crystal these are the transverse frequencies.", "Each element's frequency in cm⁻¹, if one of its atoms moved in every primitive cell, all in step, with the other atoms held, as a root mean square over sites and directions: Zn 207, Al 422 and O 491. The root mean square of all the frequencies at Γ, with the three acoustic ones as zero, is 441 cm⁻¹."]}, "run_times": {"this_calculation": ["Our DFT code, revPBE DFPT Γ-point phonons with their ground state (14 atoms, 4×4×4 k-mesh): 30 s on 4 vCPUs (AMD EPYC)."]}}